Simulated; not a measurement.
{"formula": "CsGaH4", "space_group": "P4_2/nmc", "property": "band gap", "method": {"name": "HSE06, without phonons or spin–orbit coupling, but for the values that name the coupling", "program": "dft", "known_error": "In our tests on crystals other than halides to which it gave 4 to 6 eV, HSE06 missed 14 measured band gaps by 0.4 eV on average, nearly always too narrow, and 28 edges of absorption by as much, either way."}, "notes": ["HSE06's band edges were sought on its k-mesh, at points where the ground state's bands lie at or near their edges, and where its own levels pointed to a narrower gap. So a place that symmetry doesn't fix is usually taken from those bands, and is only rough.", "Coordinates of k are in the reciprocal axes of the conventional cell."], "structure": {"origin_choice": 2, "cell": {"a": 5.567, "c": 7.794}, "sites": [["Cs", "2a", 0.75, 0.25, 0.75], ["Ga", "2b", 0.75, 0.25, 0.25], ["H", "8g", 0.25, 0.5173, 0.6324]], "relaxed_in": "r²SCAN", "starting_structure": "a calculated one from the Materials Project"}, "values": {"band_gap_eV": 5.74, "gap_type": "direct", "valence_top_at": "near k = (0, 0, 0.31)", "conduction_bottom_at": "near k = (0, 0, 0.31)", "least_direct_gap_eV": 5.74, "band_gap_with_spin_orbit_eV": 5.71}, "ground_state": {"method": "r²SCAN", "program": "dft", "energy_above_hull_meV_per_atom": 0, "band_gap_eV": 5.06, "magnetic_order": "none"}, "notes_on_the_results": {"notes": ["The valence bands are as high at Γ, to within 0.01 eV.", "The gap with spin–orbit coupling is HSE06's, less the 0.03 eV that the coupling takes from the gap in r²SCAN on this structure."]}, "run_times": {"this_property": ["HSE06 single point with band energies (12 atoms, 32 k-points, bands at 3 k-points): 13 s on 16 vCPUs (Intel Xeon).", "r²SCAN+SOC single point with band energies (12 atoms, 36 k-points, with a search for the band edges over many further k-points): 9 s on 16 vCPUs (Intel Xeon).", "Together these used 5.9 vCPU-minutes.", "Of these, the runs added for a study of the band edges with spin–orbit coupling (methods run: r²SCAN+SOC) used 2.4 vCPU-minutes.", "A calculation may also rest on runs that weren't added for it."]}}